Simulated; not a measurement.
{"formula": "AgMg2InSe4", "space_group": "Cm", "property": "phonon spectrum", "method": {"name": "harmonic phonons by finite displacements in r²SCAN+rVV10", "program": "The DFT code for the forces and phonopy 4.13 for the interpolation, with our own scripts for the force constants and sums", "known_error": "In our tests of r²SCAN on insulators without moments, the highest optical frequency at Γ, without any longitudinal shift, was typically 1.3% from the measured one (91 crystals) and the entropy at 298 K 1.2% (62), with nine in ten within about 6 and 4%, but one soft polar mode was 30% too low."}, "notes": ["The force constants are from frozen waves at 6 distinct wavevectors, on a superlattice that is at least 8 Å across.", "The LO–TO splitting is from Born charges and ε∞ found by perturbation theory with r²SCAN.", "The optical frequencies at Γ are without the shift of the longitudinal modes.", "On a superlattice under 10 Å across the displacements may be off by 5% or more, since it has few of the long waves on which they rest.", "The sums over the modes are given whether or not the crystal survives to each temperature, and leave out anharmonicity and thermal expansion.", "An instability between the calculated wavevectors could be missed, as could a weak one to a uniform strain.", "The Debye temperature is that of a Debye spectrum with the same mean frequency, and can lie far from the usual one, which rests on the sound waves.", "The dispersion's lines are in the reciprocal axes of the conventional cell, and run from Γ up to the wave that doubles the primitive cell. A point with * is interpolated, which is least sure for the lowest branches, and can make a real mode imaginary. At ζ = 0 the longitudinal modes have their shift for that direction. On a superlattice under 10 Å across, a low mode with * can be off by half or more, as one was in our test of HfVGe.", "Wavevectors q are in the reciprocal axes of the conventional cell.", "The remaining notes are on the crystal's structure and ground state.", "r²SCAN+rVV10 puts Cu's and Ag's filled d levels too high, so such a compound's gap is typically 0.6 to 1.1 eV too narrow, and can close."], "values": {"has_imaginary_modes": false, "highest_frequency_cm-1": 330, "optical_frequencies_at_gamma_cm-1": [20, 38, 48, 50, 53, 69, 109, 136, 150, 167, 169, 178, 183, 189, 225, 249, 249, 273, 287, 312, 314], "highest_longitudinal_frequency_at_gamma_cm-1": 330, "frequencies_at_zone_boundary_cm-1": {"q = (1, 0, 0)": [16, 27, 35, 37, 41, 56, 66, 70, 78, 113, 117, 150, 154, 166, 177, 183, 200, 229, 250, 254, 278, 303, 312, 314], "q = (0, 0, 1/2)": [18, 30, 37, 39, 55, 59, 64, 68, 96, 108, 124, 137, 151, 165, 175, 183, 192, 235, 248, 258, 274, 295, 313, 327], "q = (1, 0, 1/2)": [18, 32, 35, 40, 48, 58, 62, 71, 96, 112, 130, 136, 151, 168, 171, 183, 190, 236, 248, 249, 281, 300, 313, 323], "q = (1/2, 1/2, 1/2)": [26, 36, 38, 51, 61, 66, 67, 83, 117, 132, 147, 163, 169, 175, 177, 186, 191, 223, 248, 263, 269, 284, 301, 329], "q = (1/2, 1/2, 0)": [30, 39, 45, 55, 63, 76, 92, 94, 115, 130, 147, 154, 163, 171, 181, 186, 189, 226, 251, 261, 266, 279, 302, 322]}, "dispersion_cm-1": {"(ζ, 0, 0)": {"ζ = 0": [0, 0, 0, 20, 39, 48, 51, 53, 69, 110, 139, 150, 168, 169, 179, 183, 199, 226, 249, 254, 285, 305, 314, 315], "ζ = 1/4*": [9, 9, 21, 25, 40, 46, 52, 56, 68, 110, 136, 150, 166, 169, 178, 183, 199, 226, 249, 254, 284, 305, 314, 315], "ζ = 1/2*": [14, 18, 26, 38, 46, 49, 53, 64, 68, 111, 130, 150, 161, 168, 178, 183, 200, 227, 249, 254, 282, 304, 314, 314], "ζ = 3/4*": [16, 24, 32, 36, 45, 53, 67, 68, 70, 113, 122, 150, 156, 167, 177, 183, 200, 229, 250, 254, 279, 304, 313, 314], "ζ = 1": [16, 27, 35, 37, 41, 56, 66, 70, 78, 113, 117, 150, 154, 166, 177, 183, 200, 229, 250, 254, 278, 303, 312, 314]}, "(0, ζ, 0)": {"ζ = 0": [0, 0, 0, 20, 38, 48, 50, 53, 69, 109, 136, 154, 167, 169, 178, 189, 195, 225, 249, 261, 273, 287, 312, 330], "ζ = 1/4*": [22, 27, 36, 44, 46, 57, 76, 91, 106, 116, 137, 155, 166, 172, 175, 186, 196, 225, 249, 261, 271, 280, 306, 328], "ζ = 1/2*": [28, 39, 45, 54, 61, 80, 89, 98, 113, 130, 145, 155, 163, 175, 177, 186, 189, 226, 251, 262, 266, 279, 302, 322], "ζ = 3/4*": [28, 31, 49, 55, 58, 69, 74, 94, 105, 116, 123, 154, 155, 167, 175, 188, 193, 227, 251, 261, 273, 282, 307, 323], "ζ = 1": [16, 27, 35, 37, 41, 56, 66, 70, 78, 113, 117, 150, 154, 166, 177, 183, 200, 229, 250, 254, 278, 303, 312, 314]}, "(0, 0, ζ)": {"ζ = 0": [0, 0, 0, 20, 40, 48, 50, 53, 69, 110, 138, 150, 168, 170, 178, 183, 192, 230, 249, 258, 273, 297, 314, 324], "ζ = 1/8*": [9, 10, 21, 24, 42, 49, 53, 55, 68, 110, 136, 150, 164, 170, 177, 183, 192, 231, 249, 258, 273, 297, 313, 324], "ζ = 1/4*": [16, 19, 27, 37, 50, 54, 56, 67, 69, 110, 133, 151, 154, 169, 176, 183, 192, 233, 249, 258, 273, 296, 313, 325], "ζ = 3/8*": [18, 27, 34, 39, 55, 57, 65, 65, 86, 110, 127, 143, 151, 166, 175, 183, 192, 234, 248, 258, 274, 295, 313, 326], "ζ = 1/2": [18, 30, 37, 39, 55, 59, 64, 68, 96, 108, 124, 137, 151, 165, 175, 183, 192, 235, 248, 258, 274, 295, 313, 327]}}, "density_of_states": {"bin_width_cm-1": 20, "percent_of_modes": [1, 9, 11, 8, 5, 5, 5, 7, 11, 8, 0, 4, 6, 7, 4, 5, 4]}, "mean_frequency_cm-1": 156, "mean_frequency_by_element_cm-1": {"Ag": 74, "Mg": 246, "In": 120, "Se": 140}, "debye_temperature_of_the_mean_frequency_K": 298, "widest_gap_cm-1": 23, "branch_groups": [{"branches": 17, "range_cm-1": [0, 200], "kinetic_energy_percent": {"Se": 61, "Ag": 18, "In": 15}}, {"branches": 1, "range_cm-1": [223, 236], "kinetic_energy_percent": {"Se": 55, "In": 43}}, {"branches": 6, "range_cm-1": [246, 330], "kinetic_energy_percent": {"Mg": 80, "Se": 19}}], "zero_point_energy_meV_per_atom": 28.9, "vibrational_free_energy_meV_per_atom": {"50 K": 27, "100 K": 21, "200 K": -3, "298 K": -38, "600 K": -189, "1000 K": -449}, "vibrational_entropy_J_per_K_mol_atoms": {"50 K": 7.4, "100 K": 16.3, "200 K": 29.8, "298 K": 38.9, "600 K": 55.8, "1000 K": 68.4}, "isochoric_heat_capacity_J_per_K_mol_atoms": {"50 K": 9.4, "100 K": 16.5, "200 K": 21.9, "298 K": 23.5, "600 K": 24.6, "1000 K": 24.8}, "isochoric_specific_heat_at_298_K_J_per_g_K": 0.32, "mean_on_site_force_constant_N_per_m": {"Ag": 53, "Mg": 97, "In": 134, "Se": 115}, "rms_displacement_along_one_axis_at_298_K_Å": {"Ag": 0.22, "Mg": 0.144, "In": 0.141, "Se": 0.144}, "rms_displacement_along_one_axis_at_0_K_Å": {"Ag": 0.06, "Mg": 0.063, "In": 0.045, "Se": 0.048}, "rms_displacement_by_axis_at_298_K_Å": {"Ag": {"a": 0.201, "b": 0.233, "c": 0.228}, "Mg": {"a": 0.151, "b": 0.137, "c": 0.142}, "In": {"a": 0.133, "b": 0.132, "c": 0.151}, "Se": {"a": 0.141, "b": 0.146, "c": 0.142}}}, "structure": {"cell": {"a": 15.444, "b": 4.238, "c": 7.34, "beta": 117.11}, "sites": [["Ag", "2a", 0, 0, 0], ["Mg", "2a", 0.2277, 0, 0.5757], ["Mg", "2a", 0.7388, 0, 0.0929], ["In", "2a", 0.4761, 0, 0.52], ["Se", "2a", 0.1876, 0, 0.2022], ["Se", "2a", 0.413, 0, 0.7843], ["Se", "2a", 0.6687, 0, 0.6945], ["Se", "2a", 0.9296, 0, 0.2799]], "relaxed_in": "r²SCAN+rVV10", "starting_structure": "a calculated one, made by putting other elements into a structure from the Materials Project or the Crystallography Open Database and relaxing it with the learned potential PET-OMat"}, "ground_state": {"method": "r²SCAN+rVV10", "program": "dft", "energy_above_hull_meV_per_atom": 36, "magnetic_order": "none"}, "notes_on_the_results": {"notes": ["The zone's boundary is listed only where a wave doubles the cell. The softest mode there has 65% of its kinetic energy on Ag and 34% on Se, and moves the atoms mostly along b. Ag moves furthest."]}, "run_times": {"this_property": ["r²SCAN+rVV10 single point, 131 runs: from 16 s (8 atoms, 288 k-points) to 57 s (16 atoms, 144 k-points) on 16 vCPUs (AMD EPYC), summing to 82 min.", "r²SCAN DFPT permittivity and Born charges with their ground state (8 atoms, 200 k-points, further k-points of its own for the field's response): 84 s on 16 vCPUs (AMD EPYC).", "phonopy, phonon spectrum and thermal properties from given force constants (8 atoms): 3 s on 4 vCPUs (AMD EPYC).", "phonopy, phonon density of states from given force constants (8 atoms): 2 s on 4 vCPUs (AMD EPYC).", "phonopy, phonon dispersion from given force constants (8 atoms): 2 s on 4 vCPUs (AMD EPYC).", "Together these used 22 vCPU-hours."]}}